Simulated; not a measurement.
{"formula": "BaZn2(BO3)2", "space_group": "P-1", "property": "orbital make-up of the electronic states", "method": {"name": "r²SCAN, with Löwdin's projections of the states", "program": "our DFT code", "known_error": "In our tests on 61 crystals, our DFT code and VASP agreed within 0.05 eV on a centre and 1 point on a share nine times in ten, but another choice of orbitals often changes a share by 10 to 60% of itself, and typically moves a centre by 0.1 eV, or by 0.3 for an early metal's d and 0.7 for a metal's p."}, "notes": ["Our DFT code projects the states on free atoms' orbitals, made orthogonal by Löwdin's method, and our own script averages over energy, so counts and shares are approximate.", "A shell's centre is the mean energy of the middle 80% of its filled states, over all its element's atoms, and its marks are the means around their 10% and 90% points. Its count includes its share of the bonds, so a formally empty shell has one too.", "What a shell has below the lowest energy that is counted, as in the 2s bands of N, O and F, is left out, so its count can be short.", "In our tests against measurement (in arXiv:1505.05245 and arXiv:2007.11150), r²SCAN put the d states of Zn and Cd 1.6 to 3.2 eV too high.", "Energies are from the valence-band top, and states are counted down to −12 eV, or −17 for Ba 5p and Zn 3d. A shell may have gaps between its marks, so its centre is a mean and needn't be a level. Weight in a distant band can pull a mark far out, and the centre too.", "The shares of the highest filled and the lowest empty state are means over any states that are degenerate with them. Those within 0.3 eV can differ, since a flatter band nearby can outweigh that state.", "The empty d shell of Ba is projected on for the shares, and not for the counts.", "The d shell of Ba is wide enough to take in part of the neighbours' states, so its weight in the filled states can be too high.", "These states are calculated without spin–orbit coupling, which would split Ba 5p.", "The remaining notes are on the crystal's structure and ground state.", "The gap in r²SCAN is typically 20 to 30% too narrow, by our tests."], "caution": "Some of these results are doubtful; see the notes after them.", "values": {"filled_shells": {"Ba 5p": {"electrons_per_atom": 5.9, "centre_eV": -10.61, "lower_mark_eV": -10.8, "upper_mark_eV": -9.4}, "Zn 3d": {"electrons_per_atom": 9.9, "centre_eV": -4.37, "lower_mark_eV": -5.9, "upper_mark_eV": -2.2}, "B 2p": {"electrons_per_atom": 1.1, "centre_eV": -4.43, "lower_mark_eV": -6.1, "upper_mark_eV": -2.4}, "O 2p": {"electrons_per_atom": 5.2, "centre_eV": -2.87, "lower_mark_eV": -6.3, "upper_mark_eV": -0.5}}, "shares_within_0.3_eV_of_the_valence_band_top_percent": {"O 2p": 88, "Zn 3d": 8, "Ba 5d": 1, "the rest": 2}, "shares_within_0.3_eV_of_the_conduction_band_bottom_percent": {"O 2p": 6, "Ba 5d": 5, "Zn 3d": 1, "the rest": 88}, "shares_of_the_highest_filled_state_percent": {"O 2p": 90, "Zn 3d": 8, "the rest": 2}, "shares_of_the_lowest_empty_state_percent": {"Ba 5d": 5, "O 2p": 5, "Zn 3d": 1, "the rest": 90}}, "structure": {"cell": {"a": 4.964, "b": 5.14, "c": 6.901, "alpha": 86.95, "beta": 72.48, "gamma": 62.17}, "sites": [["Ba", "1a", 0, 0, 0], ["Zn", "2i", 0.439, 0.3073, 0.6414], ["B", "2i", 0.2578, 0.3154, 0.279], ["O", "2i", 0.0186, 0.5497, 0.2283], ["O", "2i", 0.3105, 0.032, 0.2489], ["O", "2i", 0.4819, 0.3506, 0.3439]], "relaxed_in": "r²SCAN", "starting_structure": "a calculated one from the Alexandria database"}, "ground_state": {"method": "r²SCAN", "program": "our DFT code", "energy_above_hull_meV_per_atom": 38, "magnetic_order": "none"}, "notes_on_the_results": {"notes": ["The highest energy at which Ba 5p holds most of the states is −10.41 eV, and the next band begins 3.10 eV above that.", "The rest of the states lies in shells that aren't named, such as most elements' outer s, or in no orbital, as between the atoms. At the conduction-band bottom it is so large that the named shells are a poor description. Most metals' empty p shells aren't projected on, so their neighbours' counts and shares take in part of that weight.", "The remaining notes are on the crystal's structure and ground state.", "Another structure of this formula, a measured one (COD 1511004) in space group P2_12_12_1, lies 33 meV per atom below the crystal."]}, "run_times": {"this_property": ["Our DFT code, r²SCAN single point with density of states, 2 runs (11 atoms, 144 k-points, 1,404-point k-mesh for the density of states): 29 s each on 16 vCPUs (AMD EPYC).", "Of these, the runs added for the analysis of the shells (methods run: r²SCAN) used 7.7 vCPU-minutes.", "Of these, the runs added for the analysis of the band edges (methods run: r²SCAN) used 7.7 vCPU-minutes.", "A calculation may also rest on runs that weren't added for it."]}}